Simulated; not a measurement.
{"formula": "EuOs2P2", "space_group": "I4/mmm", "property": "magnetic ground state among collinear orders", "method": {"name": "r²SCAN", "program": "dft", "known_error": "On compounds whose moments are Eu's in our tests, it told rightly whether a magnet has a net moment or is an antiferromagnet in 40 of 65, gave a net moment to 25 of the 51 antiferromagnets, and gave moments to all 6 that have no magnetic order. Its competing phases and elements may have used one too. Put on one zero, their energies agreed within 0.13 meV per atom in nine of ten, but about one magnetic run in fifty ended in another state."}, "notes": ["The moments are spins alone, and a site's is that within a sphere whose radius is about 0.4 of its atom's shortest bond.", "The values with spin–orbit coupling rest on a further run, with no atom moved and the spins started along c. All the others leave it out.", "The polarisation is averaged over about 0.1 eV.", "Eu's filled 4f levels lie too high, and can add states of one spin at the Fermi level, so the polarisation may be far too large.", "A real form can lie above another if it is made at high pressure or temperature. DFT can also misrank two forms, as r²SCAN puts rutile above anatase, and hcp Co above bcc.", "r²SCAN puts Eu's filled 4f levels too high, which narrows the gap of a compound of divalent Eu or closes it, and its volume can be 5% too small.", "r²SCAN can choose the wrong magnetic order in a metal."], "caution": "Some of these results are doubtful; see the notes after them.", "values": {"magnetic_order": "ferromagnetic", "kind_of_order_is_decided_in_this_method": true, "net_moment_μB_per_formula_unit": 6.83, "magnetisation_T": 0.9, "site_moments_μB": {"Eu": 6.79, "Os": -0.04}, "spin_polarisation_at_fermi_level_percent": 35, "with_spin_orbit": {"sizes_of_spin_moments_μB": {"Eu": 6.76}, "net_spin_moment_μB_per_formula_unit": 6.83}, "without_it_on_the_same_k_points": {"sizes_of_spin_moments_μB": {"Eu": 6.8}, "net_spin_moment_μB_per_formula_unit": 6.87}, "list_of_orders": [{"order": "parallel spins", "energy_meV_per_magnetic_atom": 0}, {"order": "spins opposed in none of the Eu–Eu pairs at 4.05 Å and all at 6.09 Å", "energy_meV_per_magnetic_atom": 9.8}, {"order": "spins opposed in half of the Eu–Eu pairs at 4.05 Å and 1/4 at 6.09 Å", "energy_meV_per_magnetic_atom": 10.2}, {"order": "spins opposed in half of the Eu–Eu pairs at 4.05 Å and half at 6.09 Å", "energy_meV_per_magnetic_atom": 14.4}, {"order": "spins opposed in all of the Eu–Eu pairs at 4.05 Å and half at 6.09 Å", "energy_meV_per_magnetic_atom": 15.5}]}, "structure": {"cell": {"a": 4.055, "c": 10.739}, "sites": [["Eu", "2a", 0, 0, 0], ["Os", "4d", 0, 0.5, 0.25], ["P", "4e", 0, 0, 0.3562]], "relaxed_in": "r²SCAN", "starting_structure": "a calculated one from the Materials Project"}, "ground_state": {"method": "r²SCAN", "program": "dft", "energy_above_hull_meV_per_atom": 8}, "notes_on_the_results": {"notes": ["By their coarse meshes of k-points, the list's energies can be several meV off.", "The crystal lies 8 meV per atom above another structure of this formula, one from our own calculations in space group Fddd.", "This is the lowest state found from five collinear starts. The list's distances and energies, per Eu, are from rougher runs with fewer k-points, on the structure relaxed from parallel spins. With the full k-points, and relaxed only where that promised a gain, the best other state lies 9.5 meV per Eu higher."]}}